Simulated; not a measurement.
{"formula": "ZrNbO4", "space_group": "Cmmm", "property": "band gap", "method": {"name": "HSE06, without phonons or spin–orbit coupling", "program": "dft", "known_error": "In our one test on a magnet of a 4d or 5d metal HSE06's gap was about 2 eV wider than the measured one, and in 44 magnetic insulators of 3d metals it missed by 0.7 eV on average."}, "notes": ["Whether the gap is direct is judged in the zone of the magnetic cell, which is twice as large as the crystal's primitive cell and folds its bands.", "An atomic sphere holds only a third to three quarters of a 4d or 5d ion's spin.", "The remaining notes are on the crystal's structure and ground state.", "r²SCAN can choose the wrong magnetic order, or give one to a crystal that really has none."], "caution": "Some of these results are doubtful; see the notes after them.", "structure": {"cell": {"a": 6.793, "b": 6.861, "c": 3.2}, "sites": [["Zr", "2a", 0, 0, 0], ["Nb", "2c", 0.5, 0, 0.5], ["O", "4h", 0.1993, 0, 0.5], ["O", "4i", 0, 0.3077, 0]], "relaxed_in": "r²SCAN", "starting_structure": "a calculated one from the Alexandria database"}, "values": {"band_gap_eV": 1.34, "gap_type": "indirect", "least_direct_gap_eV": 1.59, "sizes_of_the_largest_moments_within_atomic_spheres_μB": {"Nb": 0.49}}, "ground_state": {"method": "r²SCAN", "program": "dft", "energy_above_hull_meV_per_atom": 105, "band_gap_eV": 0.15, "magnetic_order": "antiferromagnetic"}, "notes_on_the_results": {"notes": ["HSE06 can hold up moments and open a false gap in a compound of a 4d or 5d metal that is really a metal, as many ruthenates and molybdates are.", "The remaining notes are on the crystal's structure and ground state.", "Another structure of this formula, one from the Materials Project in space group C2/c, lies 26 meV per atom below the crystal.", "In its magnetic order, a distortion strains the crystal by up to 0.8% and shifts atoms by up to 0.05 Å, which is averaged out in the structure that is given."]}, "run_times": {"this_property": ["HSE06 single point with band energies, 4 runs (12 atoms, 70 k-points, spin-polarised): from 58 s (bands at 11 k-points) to 86 s (bands at 12 k-points) on 16 vCPUs (Intel Xeon), summing to 4.8 min."]}}